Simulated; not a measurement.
{"formula": "SrMn2Si2", "space_group": "I4/mmm", "property": "electric field gradients and quadrupole couplings", "method": {"name": "r²SCAN", "program": "dft", "known_error": "In our tests on 74 crystals, none a known magnet or with a U, 83 quadrupole couplings lay typically 10% from the measured ones, but small ones can be far off, and in four salts with nearly degenerate d orbitals Fe's Mössbauer splittings were mostly 1.6 to 3 times too large."}, "notes": ["The gradients are for atoms at rest. Vzz is the tensor's principal value of largest size. A coupling is the size of eQVzz/h, for the isotope's tabulated quadrupole moment Q (Stone, IAEA, INDC(NDS)-0833, 2021).", "The gradients are those of the magnetic state, whose order, uneven filling of the orbitals or slight distortion can give a site a gradient or an asymmetry that the structure's symmetry forbids. Where it makes a site's atoms differ, the largest is given. An NQR line leaves out the hyperfine field of that order, which would split it.", "The remaining notes are on the crystal's structure and ground state.", "r²SCAN can give a metal moments that are too large, or that the real one lacks, and can choose the wrong order.", "r²SCAN's large moments on Mn made several metals' volumes over 5% too large in our tests."], "caution": "Some of these results are doubtful; see the notes after them.", "structure": {"cell": {"a": 4.253, "c": 10.524}, "sites": [["Sr", "2a", 0, 0, 0], ["Mn", "4d", 0, 0.5, 0.25], ["Si", "4e", 0, 0, 0.3805]], "relaxed_in": "r²SCAN", "starting_structure": "a calculated one from the Open Quantum Materials Database"}, "values": {"sites": {"Sr": {"Vzz_1e21_V_per_m2": -0.71, "asymmetry": 0.0, "isotope": "87Sr", "quadrupole_coupling_size_MHz": 5.22, "highest_NQR_line_MHz": 0.87}, "Mn": {"Vzz_1e21_V_per_m2": 1.02, "asymmetry": 0.0, "Vzz_axis": "along c", "isotope": "55Mn", "quadrupole_coupling_size_MHz": 8.15, "highest_NQR_line_MHz": 2.45}, "Si": {"Vzz_1e21_V_per_m2": 3.67, "asymmetry": 0.0}}}, "ground_state": {"method": "r²SCAN", "program": "dft", "energy_above_hull_meV_per_atom": 0, "magnetic_order": "antiferromagnetic"}, "notes_on_the_results": {"notes": ["By Löwdin's projections, Mn's d orbitals hold 5.56 electrons, and dxy + dx²−y² − (dxz + dyz)/2 − dz² is +0.02, with z along the axis of Vzz. These counts move charge from anions to cations, so they compare only between sites with like neighbours, and to about 0.03 electron. A positive imbalance makes Vzz more positive, but uneven p orbitals, which aren't counted, often outweigh it.", "At Sr and Si, a coarser mesh of k-points may change the gradient by up to a quarter, or by 0.04 × 10²¹ V/m² where it is small."]}, "run_times": {"this_property": ["r²SCAN single point with electric field gradients (5 atoms, 4,096 k-points, spin-polarised): 19 s on 16 vCPUs (AMD EPYC).", "r²SCAN single point with electric field gradients (5 atoms, 1,944 k-points, spin-polarised): 39 s on 4 vCPUs (AMD EPYC).", "r²SCAN single point (5 atoms, 972 k-points, spin-polarised): 27 s on 4 vCPUs (AMD EPYC).", "Together these used 9.5 vCPU-minutes."]}}